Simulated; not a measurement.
{"formula": "Sc6SnSb2Se3", "space_group": "C2/m", "property": "optical response and colour of a metal", "method": {"name": "r²SCAN", "program": "dft", "known_error": "In our tests on 21 metals, its reflectance near 633 nm missed the measured one by 4 percentage points in the median, but by 19 to 28 in copper, TiN and AuAl₂, and in an earlier test by 38 in VN."}, "notes": ["The spectrum is that of independent particles, without local fields or spin–orbit coupling. The free electrons' damping isn't calculated, but taken as 0.1 eV. The transitions between bands are smeared by 0.1 eV, and their lifetimes, which would smooth peaks and dips, are left out.", "A reflectance is a flat surface's at normal incidence, and the colour is that of its mirror reflection in daylight. They and ε are means over polarisations. The film is free-standing and has that mean ε, and the sunlight is AM1.5G. The sphere is far smaller than the wavelength, and a value for a range is a mean over photon energy.", "The lowest plasmon is taken as the first energy at which ε₁ rises through zero with an ε₂ under 2, or under 5 if that zero is sharp. The strongest peak of energy loss can lie far higher. Over 8 eV ε₁ often grazes zero, so the plasmon can be many eV wide, and another zero could have counted. Its energy hasn't been tested against measurement."], "values": {"unscreened_plasma_energy_of_free_electrons_eV": 3.75, "least_unscreened_plasma_energy_over_polarisations_eV": 3.63, "polarisation_of_plasmon_and_onset": "none, as they are those of the mean ε", "lowest_plasmon_eV": 16.44, "interband_onset_eV": null, "reflectance_percent": {"450 nm": 37, "550 nm": 39, "633 nm": 41, "650 nm": 41}, "permittivity_at_633_nm": {"ε1": 4.9, "ε2": 13}, "interband_ε2": {"0.5 eV": 8.2, "0.75 eV": 8.7, "1 eV": 9.1, "1.25 eV": 10, "1.5 eV": 11, "2 eV": 12, "3 eV": 9.8, "5 eV": 7.5}, "colour_CIELAB": {"L*": 69, "a*": 1, "b*": 3, "C*": 3}, "sunlight_absorbed_by_an_opaque_piece_percent": 57, "daylight_through_a_10_nm_film_percent": 37, "width_of_hyperbolic_range_eV": 0.0, "absorption_of_a_small_sphere_in_water_um2_per_um3": {"400 to 700 nm": 17, "700 to 1350 nm": 8.4}, "mean_interband_ε2_from_800_to_2500_nm": 9.5}, "structure": {"cell": {"a": 17.564, "b": 3.999, "c": 8.074, "beta": 104}, "sites": [["Sc", "4i", 0.1647, 0, 0.5883], ["Sc", "4i", 0.1675, 0, 0.075], ["Sc", "4i", 0.4965, 0, 0.2531], ["Sn", "2a", 0, 0, 0], ["Sb", "4i", 0.3338, 0, 0.6677], ["Se", "2c", 0, 0, 0.5], ["Se", "4i", 0.3323, 0, 0.1676]], "relaxed_in": "r²SCAN", "starting_structure": "a calculated one from the Alexandria database"}, "ground_state": {"method": "r²SCAN", "program": "dft", "energy_above_hull_meV_per_atom": 46, "magnetic_order": "none"}, "notes_on_the_results": {"notes": ["The free electrons' plasma energy is 3.75 eV (3.8 along b, 3.8 at 47° from c and 3.6 at 33° from a). The mean ε₁ first rises through zero at 0.96 eV, but with an ε₂ of 10 that is too damped to count as a plasmon. The lowest zero that is sharp, or has little loss, is the plasmon at 16.44 eV.", "Up to 8 eV, the mean ε₂ of the transitions between bands has local peaks of 13 at 1.9 eV and 9.4 at 4.6 eV. It is already over 1 at 0.3 eV, the lowest energy that is looked at, so no onset is given. A clear window, in which it stays under 1 just above the plasmon, is looked for only where the plasmon lies under 5 eV.", "At 633 nm, depending on the polarisation, the reflectance runs from 40 to 44%, a contrast of 4 points.", "The absorption of a small sphere of it in water has no strong, clear peak between 0.5 and 5 eV, but rises to 53 μm² per μm³ by 5 eV. The sphere's plasmon needs ε₁ near −3.5 and a small ε₂.", "From 5.51 eV to 6.11 eV, ε₁ is negative for one polarisation and positive for another, and that is the widest of several such stretches. But to count as hyperbolic it has to be larger in size than ε₂ in both, and no such range is 0.05 eV wide. Within that stretch it comes nearest at 5.64 eV, where ε is −0.42 + 7.4i at 48° from a and 0.45 + 7.6i at 34° from c."]}, "run_times": {"this_property": ["r²SCAN single point with independent-particle optics (12 atoms, 240 k-points, 120-point k-mesh for the optics, 189 bands, k·p interpolation between the k-points): 63 s on 16 vCPUs (AMD EPYC)."]}}